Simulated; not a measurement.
{"material": "amorphous Si₇₅Al₂₅ oxide", "family": "silicate glasses and oxynitrides", "design": {"base": "Si", "second": "Al", "second_percent": 25, "third": null, "third_percent": 0, "fourth": null, "fourth_percent": 0, "nitrogen": 0}, "nominal_atomic_percent": {"Al": 8.7, "O": 65.22, "Si": 26.09}, "method": "The learned potential PET-MAD-S 1.6 cooled 6 melts of about 100 atoms (starting temperature 4000 to 4500 K) at 89 to 99 K/ps, with its pressure corrected to DFT's, to 45% of their starting temperature, and then to 300 K in a few ps. r²SCAN+rVV10 then relaxed each glass's atoms and volume at 0 K. Springs kept the hot anions from pairing. So fast a quench leaves more disorder than a real glass has, and the composition may really crystallise or unmix. VASP then calculated the cells in r²SCAN+rVV10 at one k-point, without spin. A learned potential proposes how the ions follow a strain or a field, and directions in which it slides are pinned. That can leave one cell's modulus a fifth too high. The moduli are Voigt's averages, an upper bound. Neighbours are counted within 1.32 times the cation's usual distance to its three nearest anions, and their means are over the cations. The mean bond length averages each kind of bond's median. The formation energy is from the elements' crystals and molecules, with no correction. The electrons' responses are plain r²SCAN's. The spectrum is of independent electrons on a finer mesh, with the empty bands raised by HSE06's shift. Tauc's line is fitted where α is 30,000 to 200,000 per cm, and no gap is given where it ends well below the cells' lowest transitions. The index is at 633 nm, from ε∞ in a finite field, with that spectrum's dispersion.", "check_against_measurements": {"summary": "Against measurements on dense films and bulk glasses of oxides and oxynitrides, this method's mean error, and its root-mean-square error in a change, were: density 1% low and 5% (45 cases); Young's modulus 18% low and 21% (29 cases); index 1% high and 3% (34 cases); dielectric constant κ 3% low and 37% (76 cases); Tauc gap 13% low and 23% (31 cases, and 1 with no value). Over amorphous materials of all sorts, they were 1% high and 2% for 50 bond lengths, and 1% high and 13% for 53 coordination numbers. No formation energy or thermal conductivity was compared.", "properties": {"density": {"bar": "met", "least_change_taken_as_resolved": "12%"}, "Young's modulus": {"bar": "missed, with an error in a change of 21% (23% among films), against a bar of 11% and 64% for predicting no change", "least_change_taken_as_resolved": "26%"}, "refractive index": {"bar": "missed, with an error in a change of 4.1% among films, against a bar of 3.5% and 19% for predicting no change", "least_change_taken_as_resolved": "7%"}, "dielectric constant κ": {"bar": "missed, with an error in a change of 37% (45% among films), against a bar of 15% and 90% for predicting no change", "least_change_taken_as_resolved": "57%"}, "Tauc gap": {"bar": "missed, with an error in a change of 23%, against a bar of 9% and 39% for predicting no change", "least_change_taken_as_resolved": "26%"}, "mean bond length": {"bar": "missed, with an error in a change of 2.7% among films, against a bar of 2% and 22% for predicting no change", "least_change_taken_as_resolved": "4%"}, "mean coordination number": {"bar": "missed, with an error in a change of 13% (15% among films), against a bar of 10% and 69% for predicting no change", "least_change_taken_as_resolved": "17%"}}}, "density_g_per_cm3": {"mean": 2.3, "standard_error": 0.029, "cells": 6}, "youngs_modulus_gpa": {"mean": 70.895, "standard_error": 2.349, "cells": 6}, "refractive_index": {"mean": 1.49, "standard_error": 0.008, "cells": 4}, "static_dielectric_constant": {"mean": 4.448, "standard_error": 0.128, "cells": 4}, "tauc_gap_ev": {"mean": 6.782, "standard_error": 0.113, "cells": 4}, "mean_coordination": {"mean": 3.995, "standard_error": 0.009, "cells": 6}, "mean_bond_length_angstrom": {"mean": 1.648, "standard_error": 0.003, "cells": 6}, "formation_energy_ev_per_atom": {"mean": -2.989, "standard_error": 0.009, "cells": 6}, "neighbours": {"Al": {"O": {"number": 3.962, "median_distance_angstrom": 1.735}}, "O": {"Al": {"number": 0.528, "median_distance_angstrom": 1.735}, "Si": {"number": 1.603, "median_distance_angstrom": 1.619}}, "Si": {"O": {"number": 4.006, "median_distance_angstrom": 1.619}}}, "spectrum": {"note": "Near and below the gap it includes the defect states that so fast a quench leaves.", "photon_energy_ev": [5.8, 6.3, 6.8, 7.3, 7.8, 8.3, 8.8, 9.3, 9.8], "epsilon_2": [0.0, 0.001, 0.015, 0.05, 0.142, 0.263, 0.425, 0.603, 0.795]}, "notes_on_the_results": {"remarks": ["HSE06's highest filled and lowest empty levels at Γ, which may be a defect's, lie 6.22, 6.45, 6.01, 6.17 eV apart in the cells. It puts the six levels on each side of the gap 1.15 eV further apart, on average, than r²SCAN does.", "Tauc's line is fitted to the cells' mean r²SCAN spectrum of independent electrons, raised by that much, where α is 30,000 to 200,000 cm⁻¹. α first reaches 10,000 cm⁻¹ at 7.30 eV and 100,000 cm⁻¹ at 8.70 eV.", "The cells' own indices are 1.474, 1.505, 1.477, 1.504, and those cells' mean density is 2.308 g/cm³."]}, "run_times": ["melt and quench on the learned potential PET-MAD-S 1.6, 6 runs (98 to 103 atoms): 2,923 to 7,748 s each on 4 vCPUs (AMD EPYC, Intel Xeon).", "r²SCAN+rVV10 relaxation in VASP, 6 runs (98 to 103 atoms): 267 to 566 s each on 16 vCPUs (AMD EPYC, Intel Xeon).", "r²SCAN response to a field in VASP, 4 runs (98 to 103 atoms): 607 to 1,367 s each on 16 vCPUs (AMD EPYC, Intel Xeon).", "r²SCAN+rVV10 force constants in VASP, 4 runs (98 to 103 atoms): 367 to 685 s each on 16 vCPUs (AMD EPYC, Intel Xeon).", "r²SCAN+rVV10 elastic constants in VASP, 6 runs (98 to 103 atoms): 720 to 967 s each on 16 vCPUs (AMD EPYC, Intel Xeon).", "HSE06 levels in VASP, 4 runs (98 to 103 atoms): 103 to 163 s each on 16 vCPUs (AMD EPYC, Intel Xeon).", "r²SCAN optical spectrum in VASP, 4 runs (98 to 103 atoms): 388 to 460 s each on 16 vCPUs (Intel Xeon).", "r²SCAN response to a field in VASP (again, by damped steps, as the Born charges had missed their sum rule), 3 runs (98 to 103 atoms): 892 to 2,773 s each on 16 vCPUs (AMD EPYC, Intel Xeon)."]}